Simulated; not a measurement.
{"formula": "MgCrTiS4", "space_group": "Imma", "property": "band gap", "method": {"name": "HSE06, without phonons or spin–orbit coupling", "program": "dft", "known_error": "In our tests on 44 magnetic insulators of 3d metals, HSE06 missed the measured gap, mostly an edge of absorption, by 0.7 eV on average, and was usually too wide."}, "notes": ["The least direct gap is taken within one spin.", "HSE06's band edges were sought on its k-mesh, at points where the ground state's bands lie at or near their edges, and where its own levels pointed to a narrower gap. So a place that symmetry doesn't fix is usually taken from those bands, and is only rough.", "HSE06 can open a false gap in a magnetic chalcogenide, pnictide or intermetallic compound of V, Cr, Fe, Co or Ni that is really a metal, or make a real gap far too wide: in one of our tests three times the measured one.", "Coordinates of k are in the reciprocal axes of the conventional cell.", "The remaining notes are on the crystal's structure and ground state.", "Without a U, r²SCAN can turn an insulating sulfide or selenide with moments into a metal, as r²SCAN did GaV₄S₈ in our tests, though most such metals had no gap in HSE06 either.", "r²SCAN can give a metal moments that are too large, or that the real one lacks, and can choose the wrong order."], "values": {"band_gap_eV": 1.38, "gap_type": "indirect", "valence_top_at": "zone-boundary point k = (0, 0, 1)", "conduction_bottom_at": "Γ", "least_direct_gap_eV": 1.55, "least_direct_gap_at": "near k = (0, 0, 0.67)"}, "structure": {"cell": {"a": 7.221, "b": 7.317, "c": 10.313}, "sites": [["Mg", "4e", 0, 0.25, 0.6261], ["Cr", "4a", 0, 0, 0], ["Ti", "4c", 0.25, 0.25, 0.25], ["S", "8h", 0, 0.0175, 0.2363], ["S", "8i", 0.2245, 0.25, 0.0089]], "relaxed_in": "r²SCAN", "starting_structure": "a calculated one from the Materials Project"}, "ground_state": {"method": "r²SCAN", "program": "dft", "energy_above_hull_meV_per_atom": 48, "band_gap_eV": 0.0, "magnetic_order": "ferromagnetic"}, "notes_on_the_results": {"notes": ["Both edges belong to the majority spin.", "The structure was relaxed as a metal's, since r²SCAN leaves it no gap."]}, "run_times": {"this_property": ["HSE06 single point with band energies (14 atoms, 4×4×4 k-mesh, bands at 1 k-point, spin-polarised): 63 s on 16 vCPUs (AMD EPYC)."]}}